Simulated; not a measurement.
{"formula": "C22H38N2O6S2", "space_group": "P-1", "property": "band gap", "method": {"name": "HSE06, without phonons or spin–orbit coupling, but for the values that name the coupling", "program": "dft", "known_error": "In our tests on crystals of molecules or rare-gas atoms, HSE06's gap was 2 to 4.6 eV narrower than our G₀W₀'s and 3.8 narrower than one measured band gap, though 0.3 above one edge of absorption."}, "notes": ["Coordinates of k are in the reciprocal axes of the conventional cell."], "structure": {"cell": {"a": 7.806, "b": 8.777, "c": 9.349, "alpha": 73.85, "beta": 87.59, "gamma": 74.75}, "sites": [["C", "2i", 0.0379, 0.2144, 0.2643], ["C", "2i", 0.0866, 0.9652, 0.5354], ["C", "2i", 0.1049, 0.8403, 0.6734], ["C", "2i", 0.1231, 0.8597, 0.1526], ["C", "2i", 0.1558, 0.5623, 0.2841], ["C", "2i", 0.207, 0.1458, 0.335], ["C", "2i", 0.2311, 0.0234, 0.4666], ["C", "2i", 0.2401, 0.7048, 0.2551], ["C", "2i", 0.3232, 0.2466, 0.9269], ["C", "2i", 0.3671, 0.3053, 0.6508], ["C", "2i", 0.4565, 0.2406, 0.8045], ["H", "2i", 0.0192, 0.3082, 0.1584], ["H", "2i", -0.0021, 0.897, 0.2058], ["H", "2i", 0.0284, 0.5934, 0.336], ["H", "2i", 0.0944, 0.8366, 0.0485], ["H", "2i", 0.1314, 0.539, 0.1788], ["H", "2i", 0.1841, 0.962, 0.1268], ["H", "2i", 0.2354, 0.1711, 0.9182], ["H", "2i", 0.2396, 0.4502, 0.3568], ["H", "2i", 0.2441, 0.3726, 0.9149], ["H", "2i", 0.2693, 0.7257, 0.3604], ["H", "2i", 0.2851, 0.4313, 0.6345], ["H", "2i", 0.3198, 0.1886, 0.2854], ["H", "2i", 0.2823, 0.2274, 0.6414], ["H", "2i", 0.3621, 0.9703, 0.5192], ["H", "2i", 0.39, 0.1978, 0.0366], ["H", "2i", 0.3902, 0.6664, 0.0751], ["H", "2i", 0.4617, 0.3036, 0.5616], ["H", "2i", 0.4781, 0.5355, 0.2346], ["H", "2i", 0.463, 0.8855, 0.1792], ["O", "2i", 0.2856, 0.642, 0.9119], ["O", "2i", 0.3588, 0.9022, 0.7984], ["O", "2i", 0.4372, 0.6803, 0.6777], ["N", "2i", 0.4169, 0.6588, 0.1849], ["S", "2i", 0.3127, 0.761, 0.7735]], "relaxed_in": "r²SCAN+rVV10", "starting_structure": "a measured one from the Crystallography Open Database"}, "values": {"band_gap_eV": 4.04, "gap_type": "indirect", "valence_top_at": "zone-boundary point k = (0, 0.5, 0.5)", "conduction_bottom_at": "zone-boundary point k = (0.5, 0.5, 0)", "least_direct_gap_eV": 4.1, "least_direct_gap_at": "zone-boundary point k = (0.5, 0.5, 0.5)", "band_gap_with_spin_orbit_eV": 4.04}, "ground_state": {"method": "r²SCAN+rVV10", "program": "dft", "energy_above_hull_meV_per_atom": 108, "band_gap_eV": 3.33, "magnetic_order": "none"}, "notes_on_the_results": {"notes": ["Spin–orbit coupling doesn't change the gap in r²SCAN on this structure, and so is taken not to change HSE06's.", "The remaining notes are on the crystal's structure and ground state.", "Its volume ends 7% smaller than in the measured structure from which it began. The calculation leaves out thermal and zero-point expansion."]}, "run_times": {"this_property": ["HSE06 single point with band energies (70 atoms, 12 k-points, bands at 6 k-points): 27 s on 16 vCPUs (AMD EPYC).", "r²SCAN single point, 2 runs (70 atoms): 16 s (18 k-points) and 32 s (75 k-points) on 16 vCPUs (Intel Xeon).", "r²SCAN single point with band energies, 2 runs (70 atoms, 18 k-points): 29 s (bands at 52 k-points) and 47 s (bands at 78 k-points) on 16 vCPUs (Intel Xeon).", "r²SCAN+SOC single point with band energies (70 atoms, 18 k-points, with a search for the band edges over many further k-points): 24 s on 16 vCPUs (AMD EPYC).", "Together these used 47 vCPU-minutes.", "Of these, the runs added for a study of the band edges with spin–orbit coupling (methods run: r²SCAN, r²SCAN+SOC) used 39 vCPU-minutes.", "A calculation may also rest on runs that weren't added for it."]}}